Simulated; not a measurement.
{"formula": "BaMnO3", "space_group": "P6_3/mmc", "property": "the optical frequencies, with the atoms that move in each", "method": {"name": "lattice dynamics at Γ, starting from the crystal as relaxed in revTPSS", "program": "VASP 6.6.1", "run_in": "revTPSS", "as_run": ["VASP calculated the vibrations at Γ from displacements in revTPSS, for the relaxed crystal, in its magnetic order and averaged over that order's domains."], "in_general": "The harmonic frequencies at the zone centre of the primitive cell are calculated in the ground state's own method and magnetic order, for a metal or an insulator. They leave out the longitudinal shift, anharmonicity and the rest of the zone, so they can't show that a crystal is stable. Against 15 or more crystals' measurements, r²SCAN's and HSE06's highest frequency was typically 2 or 3% off, more if soft. Our DFT code gives the force constants, or VASP the forces on displaced atoms, from which our own scripts take them. The scripts impose the crystal's symmetry and the acoustic sum rule, and find the modes."}, "values": {"lowest_optical_vibration_at_Γ_in_cm⁻¹": 43, "highest_vibration_at_Γ_without_the_longitudinal_shift_in_cm⁻¹": 660}, "structure": {"cell": {"a": 5.693, "c": 4.782}, "sites": [["Ba", "2c", "1/3", "2/3", 0.25], ["Mn", "2a", 0, 0, 0], ["O", "6h", 0.8498, 0.6996, 0.25]], "relaxed_in": "revTPSS", "starting_structure": "a calculated one from the Materials Project"}, "notes_on_the_results": {"notes": ["VASP calculated the vibrations at Γ from displacements in revTPSS, for the relaxed crystal, in its magnetic order and averaged over that order's domains.", "Optical vibrations at Γ in cm⁻¹, each with the element that has the largest share of its kinetic energy: 43 (43% Ba), 71 (100% Ba), 113 (×2, 100% Ba), 137 (×2, 43% Ba), 152 (100% O), 240 (×2, 97% Mn), 265 (100% O), 336 (×2, 100% O), 372 (71% Mn), 379 (53% O), 381 (×2, 90% O), 399 (×2, 97% O), 415 (×2, 100% O), 528 (×2, 100% O), 546 (100% O), 605 (×2, 61% O), 638 (71% O), 660 (100% O). In a polar crystal these are the transverse frequencies.", "Each element's frequency in cm⁻¹, if one of its atoms moved in every primitive cell, all in step, with the other atoms held, as a root mean square over sites and directions: Ba 90, Mn 349 and O 434. The root mean square of all the frequencies at Γ, with the three acoustic ones as zero, is 373 cm⁻¹."]}, "run_times": {"this_calculation": ["VASP, revTPSS forces in one displaced cell for Γ phonons, 8 runs (10 atoms, 150 k-points, spin-polarised): 3.8 to 50 min each on 16 vCPUs (AMD EPYC), summing to 93 min."]}}